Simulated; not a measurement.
{"formula": "FePdPt2", "space_group": "P4/mmm", "property": "orbital make-up of the electronic states", "method": {"name": "r²SCAN, with Löwdin's projections of the states", "program": "our DFT code", "known_error": "In our tests on 61 crystals, our DFT code and VASP agreed within 0.05 eV on a centre and 1 point on a share nine times in ten, but another choice of orbitals often changes a share by 10 to 60% of itself, and typically moves a centre by 0.1 eV, or by 0.3 for an early metal's d and 0.7 for a metal's p."}, "notes": ["Our DFT code projects the states on free atoms' orbitals, made orthogonal by Löwdin's method, and our own script averages over energy, so counts and shares are approximate.", "A shell's centre is the mean energy of the middle 80% of its filled states, over all its element's atoms, and its marks are the means around their 10% and 90% points. Its count includes its share of the bonds, so a formally empty shell has one too.", "Energies are from the Fermi level, and states are counted down to −12 eV. A shell may have gaps between its marks, so its centre is a mean and needn't be a level. Weight in a distant band can pull a mark far out, and the centre too.", "Densities of states are of both spins, and are converged to about 5%, except beside narrow peaks and in dips. Those at the Fermi level are averaged over about 0.1 eV, so beside a steep edge they take in its tail.", "The rest of the states lies in shells that aren't named, such as most elements' outer s, or in no orbital, as between the atoms. Most metals' empty p shells aren't projected on, so their neighbours' counts and shares take in part of that weight.", "These states are calculated without spin–orbit coupling, which would split Pt 5d.", "The remaining notes are on the crystal's structure and ground state.", "r²SCAN can give a metal moments that are too large, or that the real one lacks, and can choose the wrong order."], "caution": "The crystal's structure or ground state is in some doubt; see the notes after the results.", "structure": {"cell": {"a": 2.741, "c": 7.73}, "sites": [["Fe", "1a", 0, 0, 0], ["Pd", "1b", 0, 0, 0.5], ["Pt", "2h", 0.5, 0.5, 0.2334]], "relaxed_in": "r²SCAN", "starting_structure": "a calculated one from the Alexandria database"}, "values": {"filled_shells": {"Fe 3d": {"electrons_per_atom": 6.5, "centre_eV": -3.55, "lower_mark_eV": -5.8, "upper_mark_eV": -0.8}, "Pd 4d": {"electrons_per_atom": 9.3, "centre_eV": -2.56, "lower_mark_eV": -5.0, "upper_mark_eV": -0.6}, "Pt 5d": {"electrons_per_atom": 9.0, "centre_eV": -3.4, "lower_mark_eV": -5.7, "upper_mark_eV": -0.9}}, "states_at_the_fermi_level_per_eV_per_atom": 0.65, "mean_states_per_eV_per_atom_in_ranges_from_the_fermi_level": {"−1.5 to 0 eV": 1.27, "−0.3 to 0 eV": 0.84, "0 to 0.3 eV": 0.59, "0 to 1.5 eV": 0.66}, "shares_at_the_fermi_level_percent": {"Pt 5d": 32, "Fe 3d": 30, "Pd 4d": 23, "the rest": 16}, "states_at_the_fermi_level_per_eV_per_atom_of_its_element": {"Fe 3d": 0.76, "Pd 4d": 0.59, "Pt 5d": 0.41}}, "ground_state": {"method": "r²SCAN", "program": "our DFT code", "energy_above_hull_meV_per_atom": 0, "magnetic_order": "ferromagnetic", "kind_of_order_is_decided_in_this_method": false}, "notes_on_the_results": {"notes": ["Within 1.5 eV of the Fermi level the density of states, per eV and atom and averaged over about 0.1 eV, is highest (1.53) at −0.50 eV. Within 1.5 eV of the Fermi level it is lowest (0.55) at +0.35 eV.", "The remaining notes are on the crystal's structure and ground state.", "The magnetic order is undecided, since the lowest states are too close to rank with confidence."]}, "run_times": {"this_property": ["Our DFT code, r²SCAN single point with density of states (4 atoms, 845 k-points, 5,184-point k-mesh for the density of states, spin-polarised): 49 s on 4 vCPUs (AMD EPYC)."]}}